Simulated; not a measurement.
{"material": "Cu₂Sb on N-terminated diamond(001)", "family": "contacts to diamond", "design": {"semiconductor": "diamond", "face": "(001)", "contact": "Cu2Sb", "termination": "N"}, "name": "Cu₂Sb on N-terminated diamond(001)", "semiconductor": "diamond", "semiconductor_face": "(001)", "contact": "Cu2Sb", "contact_structure": "relaxed from COD 9008317", "contact_space_group": "P4/nmm", "spin": "none, so any magnetic order is left out", "terminating_element": "N", "segregated_element": null, "method": "Periodic cells of alternating semiconductor and contact, each with two interfaces and its own orientation of the contact, which takes the strain. The learned potential PET-MAD chose each cell's endings and arrangement. Our DFT code then relaxed all but the semiconductor's middle in r²SCAN (PAW, 480 eV). A barrier joins r²SCAN's Fermi level to the bulk's HSE06 band edges through the electrostatic potential in that middle, with spin–orbit coupling in the valence edge. It and the interface energy are means of the cell's two interfaces. The interface energy is against the bulk semiconductor and the strained contact, whose strain energy is the learned potential's, at the chemical potentials given, which are in the middle of any range that is left free, and against the pure element for any added atoms. That with no reservoir has each cell at the potentials that favour it least, of those that the two crystals allow. A relaxation has settled once its forces are under 0.12 eV/Å and the next step promises under 0.03 eV, or once they are under 0.35 eV/Å and two steps have gained under 0.03 eV.", "check_against_measurements": {"summary": "This method failed its comparison with measurements on such contacts. Against published hole barriers of 38 contacts on bare or terminated diamond, it was 0.62 eV off (root mean square), and 0.31 eV too high on average. The difference between two contacts or terminations was 0.66 eV off, which ties with the 0.67 eV of predicting none. Compounds and interface energies are unchecked. That comparison came before terminated faces were made to keep their order, and a rerun of most of those cases was no better. The calculated gap is 5.30 eV, against a measured 5.47 (as quoted by Baumann and Nemanich, Journal of Applied Physics 83, 2072, 1998). So these values are this method's, and aren't known to be a real contact's.", "properties": {}}, "notes": ["with one cell, the barrier is that of the arrangement found, and another search could give a different one", "every interface is clean and at 0 K; the search lets the outer 3 to 4 Å of each crystal mix, which for a reactive metal can take up most or all of the contact, as that may be only 11 Å thick", "the search is short and can miss the lowest arrangement, and the barriers have no image lowering or band bending", "the k-mesh is shifted to leave out the zone's centre, so states at a band's very edge aren't sampled; a negative barrier means that the Fermi level lies in the band, and its size is rough", "VASP supplied the band edges' small steps from the k-mesh to the true extrema, and the spin–orbit shift", "each face has one terminating atom for each of its outer atoms, and the search favoured arrangements that keep that layer on it under the contact"], "electron_barrier_eV": 3.27, "hole_barrier_eV": 2.03, "hse06_band_gap_eV": 5.3, "interface_energy_J_per_m2": 3.59, "interface_energy_with_no_reservoir_J_per_m2": 3.59, "values_are": "means over the cells", "cells_without_a_result": 0, "barrier_standard_error_eV": 0.17, "barrier_standard_error_is": "from the 0.17 eV by which such a contact's cells usually scatter", "chemical_potentials_against_the_elements_eV": {"C": 0.0, "Cu": 0.03, "Sb": 0.03}, "cells": [{"contact_face": "(001)", "contact_strains_percent": [-0.6, -0.6], "area_angstrom2": 31.7, "formula": "C100Cu20N10Sb8", "electron_barrier_eV": 3.27, "hole_barrier_eV": 2.03, "interface_energy_J_per_m2": 3.59, "k_mesh": [6, 6, 1], "largest_force_eV_per_angstrom": 0.261, "relaxation_settled": true, "thickest_mixed_layer_angstrom": 0.0, "contact_atoms": 28, "contact_atoms_over_3.6_angstrom_from_the_semiconductors": 20, "structure_from_the_learned_potential": {"lattice_angstrom": [[2.518, 5.035, 0.0], [-5.035, 2.518, 0.0], [1.267, -1.28, 34.221]], "species": ["Cu", "Cu", "Sb", "Sb", "Cu", "Cu", "Cu", "Cu", "N", "N", "N", "N", "N", "C", "C", "C", "C", "C", "C", "C", "C", "C", "C", "C", "C", "C", "C", "C", "C", "C", "C", "C", "C", "C", "C", "C", "C", "C", "C", "C", "C", "C", "C", "C", "C", "C", "C", "C", "C", "C", "C", "C", "C", "C", "C", "C", "C", "C", "C", "C", "C", "C", "C", "C", "C", "C", "C", "C", "C", "C", "C", "C", "C", "C", "C", "C", "C", "C", "C", "C", "C", "C", "C", "C", "C", "C", "C", "C", "C", "C", "C", "C", "C", "C", "C", "C", "C", "C", "C", "C", "C", "C", "C", "C", "C", "C", "C", "C", "C", "C", "C", "C", "C", "N", "N", "N", "N", "N", "Cu", "Cu", "Cu", "Cu", "Sb", "Sb", "Cu", "Cu", "Sb", "Sb", "Cu", "Cu", "Cu", "Cu", "Cu", "Cu", "Cu", "Cu", "Sb", "Sb"], "cartesian_positions_angstrom": [[0.289, 3.131, -14.118], [-2.784, 1.929, -14.117], [-0.459, 0.487, -14.058], [-2.039, 4.58, -14.061], [0.006, 5.046, -12.508], [-1.25, 2.529, -12.191], [-3.646, 5.075, -12.074], [-3.895, 2.497, -12.074], [-2.527, 2.525, -10.636], [0.026, 2.53, -10.634], [0.009, 5.047, -10.597], [-2.448, 5.051, -10.584], [2.458, 5.039, -10.585], [-2.513, 1.27, -9.794], [0.012, 3.789, -9.797], [-2.501, 3.796, -9.787], [0.003, 1.257, -9.786], [-2.511, 6.304, -9.769], [-1.253, 1.279, -8.882], [-1.244, 3.775, -8.883], [-3.767, 3.784, -8.88], [1.261, 3.782, -8.871], [-1.248, 6.307, -8.872], [-1.251, 5.039, -8.002], [-3.769, 2.526, -7.996], [1.259, 5.05, -7.999], [1.259, 2.523, -7.998], [-1.256, 2.529, -7.998], [0.002, 2.524, -7.107], [-5.031, 2.522, -7.108], [-2.514, 5.035, -7.11], [0.002, 5.037, -7.105], [-2.51, 2.529, -7.106], [-0.0, 1.266, -6.218], [0.007, 3.78, -6.213], [-2.51, 6.296, -6.221], [-2.518, 1.265, -6.225], [-2.515, 3.782, -6.212], [-3.776, 3.777, -5.329], [1.268, 3.776, -5.332], [-1.254, 6.298, -5.333], [-1.254, 3.781, -5.328], [-1.262, 1.262, -5.334], [1.258, 5.038, -4.448], [-1.259, 2.519, -4.446], [-3.774, 5.037, -4.446], [-1.26, 5.042, -4.446], [-3.777, 2.517, -4.445], [0.0, 5.036, -3.561], [-2.518, 2.518, -3.561], [-2.518, 5.036, -3.561], [0.0, 0.0, -3.561], [0.0, 2.518, -3.561], [0.0, 6.294, -2.67], [-2.518, 3.777, -2.67], [-2.518, 6.294, -2.67], [0.0, 1.259, -2.67], [0.0, 3.777, -2.67], [1.259, 3.777, -1.78], [-1.259, 1.259, -1.78], [-1.259, 3.777, -1.78], [-1.259, 6.294, -1.78], [-3.777, 3.777, -1.78], [1.259, 5.036, -0.89], [-1.259, 2.518, -0.89], [-1.259, 5.036, -0.89], [-3.777, 2.518, -0.89], [1.259, 2.518, -0.89], [-2.518, 5.036, 0.0], [0.0, 0.0, 0.0], [0.0, 2.518, 0.0], [0.0, 5.036, 0.0], [-2.518, 2.518, 0.0], [-2.518, 6.294, 0.89], [0.0, 1.259, 0.89], [0.0, 3.777, 0.89], [-2.518, 1.259, 0.89], [-2.518, 3.777, 0.89], [-1.259, 3.777, 1.78], [-1.259, 6.294, 1.78], [-3.777, 3.777, 1.78], [1.259, 3.777, 1.78], [-1.259, 1.259, 1.78], [-1.259, 5.036, 2.67], [-3.777, 2.518, 2.67], [1.259, 2.518, 2.67], [1.259, 5.036, 2.67], [-1.259, 2.518, 2.67], [0.0, 2.518, 3.561], [0.0, 5.036, 3.561], [-2.518, 2.518, 3.561], [-2.518, 5.036, 3.561], [0.0, 0.0, 3.561], [-0.002, 6.291, 4.45], [-2.516, 3.777, 4.444], [-2.521, 6.293, 4.448], [-0.0, 3.783, 4.445], [-0.002, 1.258, 4.447], [1.255, 3.779, 5.339], [-1.256, 3.779, 5.336], [-3.776, 3.78, 5.335], [-1.264, 6.292, 5.336], [-1.259, 1.256, 5.34], [-3.782, 5.046, 6.219], [-3.783, 2.514, 6.208], [-1.254, 2.521, 6.212], [1.26, 5.03, 6.22], [-1.258, 5.039, 6.224], [-2.52, 2.514, 7.105], [0.009, 5.042, 7.127], [-0.003, 2.512, 7.132], [-2.529, 5.031, 7.127], [-2.514, 7.559, 7.129], [-2.443, 1.262, 7.915], [-2.592, 3.771, 7.912], [-0.001, 1.258, 7.933], [-2.498, 6.305, 7.965], [-0.018, 3.769, 7.966], [-1.389, 3.744, 9.402], [-1.131, 6.325, 9.402], [1.258, 3.78, 9.523], [0.007, 1.261, 9.842], [0.474, 5.824, 11.387], [-2.984, 4.254, 11.388], [-2.233, 6.894, 11.447], [-0.283, 3.178, 11.446], [-0.591, 3.132, 13.994], [-1.9, 6.932, 13.991], [-3.101, 4.383, 14.061], [0.613, 5.681, 14.059], [-1.247, 5.033, 15.774], [0.011, 1.253, 15.782], [-2.509, 2.515, 15.777], [1.269, 3.776, 15.771], [-0.652, 3.163, 17.49], [-1.844, 6.898, 17.495], [-3.163, 4.416, 17.557], [0.666, 5.65, 17.559]]}, "structure_relaxed_in_r2scan": {"lattice_angstrom": [[2.518, 5.035, 0.0], [-5.035, 2.518, 0.0], [1.26, -1.256, 34.129]], "species": ["Cu", "Cu", "Sb", "Sb", "Cu", "Cu", "Cu", "Cu", "N", "N", "N", "N", "N", "C", "C", "C", "C", "C", "C", "C", "C", "C", "C", "C", "C", "C", "C", "C", "C", "C", "C", "C", "C", "C", "C", "C", "C", "C", "C", "C", "C", "C", "C", "C", "C", "C", "C", "C", "C", "C", "C", "C", "C", "C", "C", "C", "C", "C", "C", "C", "C", "C", "C", "C", "C", "C", "C", "C", "C", "C", "C", "C", "C", "C", "C", "C", "C", "C", "C", "C", "C", "C", "C", "C", "C", "C", "C", "C", "C", "C", "C", "C", "C", "C", "C", "C", "C", "C", "C", "C", "C", "C", "C", "C", "C", "C", "C", "C", "C", "C", "C", "C", "C", "N", "N", "N", "N", "N", "Cu", "Cu", "Cu", "Cu", "Sb", "Sb", "Cu", "Cu", "Sb", "Sb", "Cu", "Cu", "Cu", "Cu", "Cu", "Cu", "Cu", "Cu", "Sb", "Sb"], "cartesian_positions_angstrom": [[0.092, 3.034, -14.172], [-2.605, 1.995, -14.172], [-0.438, 0.399, -14.101], [-2.073, 4.633, -14.101], [0.003, 5.031, -12.558], [-1.257, 2.512, -12.181], [-3.682, 5.069, -12.124], [-3.868, 2.47, -12.124], [-2.54, 2.506, -10.648], [0.024, 2.515, -10.647], [0.0, 5.028, -10.63], [-2.449, 5.037, -10.614], [2.451, 5.019, -10.617], [-2.523, 1.244, -9.824], [0.004, 3.778, -9.823], [-2.517, 3.788, -9.819], [-0.003, 1.232, -9.82], [-2.52, 6.288, -9.807], [-1.262, 1.258, -8.908], [-1.258, 3.765, -8.908], [-3.778, 3.769, -8.907], [1.258, 3.771, -8.898], [-1.261, 6.288, -8.9], [-1.258, 5.028, -8.017], [-3.778, 2.511, -8.02], [1.26, 5.031, -8.018], [1.258, 2.51, -8.022], [-1.258, 2.511, -8.017], [0.004, 2.514, -7.127], [-5.034, 2.514, -7.123], [-2.522, 5.032, -7.127], [0.001, 5.031, -7.125], [-2.521, 2.515, -7.127], [-0.005, 1.256, -6.237], [0.001, 3.772, -6.236], [-2.519, 6.289, -6.236], [-2.515, 1.255, -6.237], [-2.513, 3.774, -6.236], [-3.778, 3.776, -5.349], [1.259, 3.773, -5.346], [-1.258, 6.296, -5.349], [-1.256, 3.774, -5.343], [-1.26, 1.255, -5.342], [1.258, 5.03, -4.453], [-1.259, 2.515, -4.452], [-3.775, 5.033, -4.454], [-1.259, 5.037, -4.456], [-3.777, 2.516, -4.455], [0.0, 5.036, -3.561], [-2.518, 2.518, -3.561], [-2.518, 5.036, -3.561], [0.0, 0.0, -3.561], [0.0, 2.518, -3.561], [0.0, 6.294, -2.67], [-2.518, 3.777, -2.67], [-2.518, 6.294, -2.67], [0.0, 1.259, -2.67], [0.0, 3.777, -2.67], [1.259, 3.777, -1.78], [-1.259, 1.259, -1.78], [-1.259, 3.777, -1.78], [-1.259, 6.294, -1.78], [-3.777, 3.777, -1.78], [1.259, 5.036, -0.89], [-1.259, 2.518, -0.89], [-1.259, 5.036, -0.89], [-3.777, 2.518, -0.89], [1.259, 2.518, -0.89], [-2.518, 5.036, 0.0], [0.0, 0.0, 0.0], [0.0, 2.518, 0.0], [0.0, 5.036, 0.0], [-2.518, 2.518, 0.0], [-2.518, 6.294, 0.89], [0.0, 1.259, 0.89], [0.0, 3.777, 0.89], [-2.518, 1.259, 0.89], [-2.518, 3.777, 0.89], [-1.259, 3.777, 1.78], [-1.259, 6.294, 1.78], [-3.777, 3.777, 1.78], [1.259, 3.777, 1.78], [-1.259, 1.259, 1.78], [-1.259, 5.036, 2.67], [-3.777, 2.518, 2.67], [1.259, 2.518, 2.67], [1.259, 5.036, 2.67], [-1.259, 2.518, 2.67], [0.0, 2.518, 3.561], [0.0, 5.036, 3.561], [-2.518, 2.518, 3.561], [-2.518, 5.036, 3.561], [0.0, 0.0, 3.561], [-0.001, 6.294, 4.45], [-2.518, 3.777, 4.45], [-2.517, 6.291, 4.448], [0.002, 3.78, 4.45], [-0.001, 1.259, 4.449], [1.261, 3.777, 5.347], [-1.257, 3.779, 5.341], [-3.779, 3.779, 5.344], [-1.261, 6.294, 5.343], [-1.258, 1.26, 5.344], [-3.776, 5.039, 6.236], [-3.777, 2.518, 6.225], [-1.258, 2.521, 6.226], [1.261, 5.034, 6.234], [-1.259, 5.036, 6.233], [-2.518, 2.519, 7.134], [0.003, 5.052, 7.147], [-0.003, 2.509, 7.152], [-2.519, 5.016, 7.149], [-2.513, 7.558, 7.153], [-2.451, 1.267, 7.942], [-2.588, 3.767, 7.946], [0.004, 1.258, 7.958], [-2.494, 6.296, 7.978], [-0.024, 3.77, 7.977], [-1.352, 3.736, 9.453], [-1.165, 6.334, 9.452], [1.259, 3.776, 9.51], [0.002, 1.259, 9.887], [0.443, 5.896, 11.43], [-2.957, 4.178, 11.431], [-2.428, 6.816, 11.502], [-0.088, 3.258, 11.502], [-0.597, 3.14, 14.003], [-1.912, 6.937, 14.002], [-3.123, 4.379, 14.066], [0.614, 5.698, 14.065], [-1.254, 5.039, 15.715], [0.004, 1.262, 15.731], [-2.514, 2.521, 15.743], [1.263, 3.78, 15.728], [-0.645, 3.181, 17.394], [-1.864, 6.897, 17.394], [-3.171, 4.42, 17.456], [0.662, 5.658, 17.456]]}}], "run_times": ["structure search with the learned potential PET-MAD (138 atoms): 1,581 s on 16 vCPUs (AMD EPYC).", "r²SCAN relaxation in our DFT code (138 atoms): 121 s on 16 vCPUs (AMD EPYC).", "r²SCAN single point in our DFT code (138 atoms): 366 s on 16 vCPUs (AMD EPYC)."]}